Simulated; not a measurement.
{"formula": "CaBeAsF", "space_group": "P4/nmm", "property": "orbital make-up of the electronic states", "method": {"name": "r²SCAN, with Löwdin's projections of the states", "program": "our DFT code", "known_error": "In our tests on 61 crystals, our DFT code and VASP agreed within 0.05 eV on a centre and 1 point on a share nine times in ten, but another choice of orbitals often changes a share by 10 to 60% of itself, and typically moves a centre by 0.1 eV, or by 0.3 for an early metal's d and 0.7 for a metal's p."}, "notes": ["Our DFT code projects the states on free atoms' orbitals, made orthogonal by Löwdin's method, and our own script averages over energy, so counts and shares are approximate.", "A shell's centre is the mean energy of the middle 80% of its filled states, over all its element's atoms, and its marks are the means around their 10% and 90% points. Its count includes its share of the bonds, so a formally empty shell has one too.", "What a shell has below the lowest energy that is counted, as in the 2s bands of N, O and F, is left out, so its count can be short.", "Energies are from the valence-band top, and states are counted down to −12 eV, or −17 for As 4s. A shell may have gaps between its marks, so its centre is a mean and needn't be a level. Weight in a distant band can pull a mark far out, and the centre too.", "The shares of the highest filled and the lowest empty state are means over any states that are degenerate with them. Those within 0.3 eV can differ, since a flatter band nearby can outweigh that state.", "The empty d shell of Ca is projected on for the shares, and not for the counts.", "The d shell of Ca is wide enough to take in part of the neighbours' states, so its weight in the filled states can be too high.", "The remaining notes are on the crystal's structure and ground state.", "The gap in r²SCAN is typically 20 to 30% too narrow, by our tests."], "caution": "Some of these results are doubtful; see the notes after them.", "structure": {"origin_choice": 2, "cell": {"a": 3.793, "c": 8.626}, "sites": [["Ca", "2c", 0.25, 0.25, 0.3457], ["Be", "2a", 0.75, 0.25, 0], ["As", "2c", 0.25, 0.25, 0.8436], ["F", "2b", 0.75, 0.25, 0.5]], "relaxed_in": "r²SCAN", "starting_structure": "a calculated one, made by putting other elements into a structure from the Materials Project or the Crystallography Open Database and relaxing it with the learned potential PET-OMat"}, "values": {"filled_shells": {"As 4s": {"electrons_per_atom": 1.4, "centre_eV": -10.55, "lower_mark_eV": -12.0, "upper_mark_eV": -4.9}, "As 4p": {"electrons_per_atom": 4.1, "centre_eV": -2.69, "lower_mark_eV": -5.0, "upper_mark_eV": -0.8}, "F 2p": {"electrons_per_atom": 5.8, "centre_eV": -6.55, "lower_mark_eV": -7.3, "upper_mark_eV": -5.6}}, "shares_within_0.3_eV_of_the_valence_band_top_percent": {"As 4p": 86, "Ca 3d": 7, "the rest": 7}, "shares_within_0.3_eV_of_the_conduction_band_bottom_percent": {"Ca 3d": 30, "As 4s": 17, "As 4p": 2, "F 2p": 1, "the rest": 50}, "shares_of_the_highest_filled_state_percent": {"As 4p": 89, "Ca 3d": 7, "F 2p": 1, "the rest": 4}, "shares_of_the_lowest_empty_state_percent": {"Ca 3d": 32, "As 4s": 18, "F 2p": 1, "the rest": 48}}, "ground_state": {"method": "r²SCAN", "program": "our DFT code", "energy_above_hull_meV_per_atom": 0, "magnetic_order": "none"}, "notes_on_the_results": {"notes": ["The rest of the states lies in shells that aren't named, such as most elements' outer s, or in no orbital, as between the atoms. At the conduction-band bottom it is so large that the named shells are a poor description. Most metals' empty p shells aren't projected on, so their neighbours' counts and shares take in part of that weight."]}, "run_times": {"this_property": ["Our DFT code, r²SCAN single point with density of states, 2 runs (8 atoms, 147 k-points, 1,575-point k-mesh for the density of states): 6 to 11 s each on 16 vCPUs (Intel Xeon).", "Of these, the runs added for the analysis of the shells (methods run: r²SCAN) used 96 vCPU-seconds.", "Of these, the runs added for the analysis of the band edges (methods run: r²SCAN) used 2.9 vCPU-minutes.", "A calculation may also rest on runs that weren't added for it."]}}